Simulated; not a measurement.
{"formula": "Ca3Co2O6", "space_group": "C2/c", "property": "infrared spectrum", "method": {"name": "r²SCAN+U (U = 2.3 eV on Co), from the harmonic vibrations at Γ and the Born charges, with those charges from Berry phases, and with the electronic permittivity in HSE06", "program": "dft", "known_error": "In our tests of r²SCAN on 200 measured infrared and Raman lines of 41 crystals, half of the frequencies were within 1.6% and nine in ten within 7%, soft ones worst, but no intensity was compared with a measurement; none of those tests was on a magnet."}, "notes": ["In our tests HSE06's electronic permittivity was 5% below the measured one in MnO, and 7 to 25% below PBEsol+U's in four oxides.", "By symmetry, the optical modes are 14Ag + 16Bg, seen in Raman spectra alone; and 16Au + 17Bu, seen in infrared spectra alone.", "Only a few kinds of bond are examined in naming a mode's motion, so it may also stretch others.", "The lines are at their harmonic, transverse frequencies. Stability away from Γ wasn't calculated. Intensities are areas, averaged over directions and for a mole of the formula as it's written. A relative one has the largest as 100, and is null where symmetry forbids the line. Brackets give the direction of the field that is absorbed. Only the main shares of the kinetic energy are given.", "The remaining notes are on the crystal's structure and ground state.", "In our tests on oxides, the gap in r²SCAN with a U missed measured ones by 0.5 eV on average, and was about as often too wide as too narrow.", "r²SCAN+U can choose the wrong magnetic order, or give one to a crystal that really has none.", "With a U, an order of the d orbitals can distort a crystal far more than it really does."], "values": {"infrared_active_lines": 33, "strongest_line_cm-1": 314, "its_intensity_km_per_mol": 1228, "total_intensity_km_per_mol": 7288, "highest_polar_longitudinal_frequency_cm-1": 672, "lines": [{"frequency_cm-1": 53, "symmetry": "Bg", "relative_intensity": null, "raman_active": true, "kinetic_energy": "Co 48%, Ca 34%, O 18%"}, {"frequency_cm-1": 122, "symmetry": "Bu (⊥ b)", "relative_intensity": 34, "raman_active": false, "kinetic_energy": "Co 66%, O 29%"}, {"frequency_cm-1": 150, "symmetry": "Ag", "relative_intensity": null, "raman_active": true, "kinetic_energy": "Co 60%, Ca 21%, O 18%"}, {"frequency_cm-1": 168, "symmetry": "Bg", "relative_intensity": null, "raman_active": true, "kinetic_energy": "Ca 85%"}, {"frequency_cm-1": 183, "symmetry": "Bg", "relative_intensity": null, "raman_active": true, "kinetic_energy": "Ca 71%, O 20%"}, {"frequency_cm-1": 183, "symmetry": "Ag", "relative_intensity": null, "raman_active": true, "kinetic_energy": "Ca 96%"}, {"frequency_cm-1": 185, "symmetry": "Bu (⊥ b)", "relative_intensity": 6, "raman_active": false, "kinetic_energy": "Ca 84%"}, {"frequency_cm-1": 187, "symmetry": "Bu (⊥ b)", "relative_intensity": 9, "raman_active": false, "kinetic_energy": "Ca 77%"}, {"frequency_cm-1": 190, "symmetry": "Bu (⊥ b)", "relative_intensity": 1, "raman_active": false, "kinetic_energy": "Ca 73%, Co 24%"}, {"frequency_cm-1": 191, "symmetry": "Au (∥ b)", "relative_intensity": 0, "raman_active": false, "kinetic_energy": "Ca 92%"}, {"frequency_cm-1": 193, "symmetry": "Ag", "relative_intensity": null, "raman_active": true, "kinetic_energy": "Ca 88%"}, {"frequency_cm-1": 204, "symmetry": "Bg", "relative_intensity": null, "raman_active": true, "kinetic_energy": "O 45%, Ca 36%, Co 19%"}, {"frequency_cm-1": 206, "symmetry": "Bu (⊥ b)", "relative_intensity": 3, "raman_active": false, "kinetic_energy": "Co 46%, O 37%, Ca 17%"}, {"frequency_cm-1": 206, "symmetry": "Au (∥ b)", "relative_intensity": 0, "raman_active": false, "kinetic_energy": "Co 51%, O 39%"}, {"frequency_cm-1": 215, "symmetry": "Au (∥ b)", "relative_intensity": 10, "raman_active": false, "kinetic_energy": "Co 88%"}, {"frequency_cm-1": 221, "symmetry": "Ag", "relative_intensity": null, "raman_active": true, "kinetic_energy": "O 54%, Ca 41%"}, {"frequency_cm-1": 225, "symmetry": "Bg", "relative_intensity": null, "raman_active": true, "kinetic_energy": "O 87%"}, {"frequency_cm-1": 229, "symmetry": "Bg", "relative_intensity": null, "raman_active": true, "kinetic_energy": "Ca 51%, Co 33%, O 15%"}, {"frequency_cm-1": 239, "symmetry": "Ag", "relative_intensity": null, "raman_active": true, "kinetic_energy": "O 63%, Ca 37%"}, {"frequency_cm-1": 244, "symmetry": "Bu (⊥ b)", "relative_intensity": 44, "raman_active": false, "kinetic_energy": "Ca 60%, Co 25%"}, {"frequency_cm-1": 246, "symmetry": "Au (∥ b)", "relative_intensity": 45, "raman_active": false, "kinetic_energy": "Ca 62%, O 19%, Co 19%"}, {"frequency_cm-1": 251, "symmetry": "Bu (⊥ b)", "relative_intensity": 14, "raman_active": false, "kinetic_energy": "Ca 69%, O 17%"}, {"frequency_cm-1": 253, "symmetry": "Au (∥ b)", "relative_intensity": 15, "raman_active": false, "kinetic_energy": "Ca 64%, Co 20%, O 16%"}, {"frequency_cm-1": 253, "symmetry": "Bg", "relative_intensity": null, "raman_active": true, "kinetic_energy": "Ca 85%"}, {"frequency_cm-1": 263, "symmetry": "Ag", "relative_intensity": null, "raman_active": true, "kinetic_energy": "O 55%, Ca 42%"}, {"frequency_cm-1": 277, "symmetry": "Bg", "relative_intensity": null, "raman_active": true, "kinetic_energy": "O 66%, Ca 24%", "motion": "stretches Co–O"}, {"frequency_cm-1": 279, "symmetry": "Au (∥ b)", "relative_intensity": 21, "raman_active": false, "kinetic_energy": "Ca 79%, O 16%"}, {"frequency_cm-1": 280, "symmetry": "Ag", "relative_intensity": null, "raman_active": true, "kinetic_energy": "O 78%, Ca 20%"}, {"frequency_cm-1": 282, "symmetry": "Bu (⊥ b)", "relative_intensity": 0, "raman_active": false, "kinetic_energy": "O 90%"}, {"frequency_cm-1": 301, "symmetry": "Au (∥ b)", "relative_intensity": 1, "raman_active": false, "kinetic_energy": "Ca 38%, O 35%, Co 28%"}, {"frequency_cm-1": 306, "symmetry": "Bg", "relative_intensity": null, "raman_active": true, "kinetic_energy": "O 40%, Ca 36%, Co 25%"}, {"frequency_cm-1": 314, "symmetry": "Bu (⊥ b)", "relative_intensity": 100, "raman_active": false, "kinetic_energy": "Co 52%, O 35%", "motion": "stretches Co–O"}, {"frequency_cm-1": 323, "symmetry": "Bg", "relative_intensity": null, "raman_active": true, "kinetic_energy": "Ca 59%, O 24%, Co 17%"}, {"frequency_cm-1": 324, "symmetry": "Au (∥ b)", "relative_intensity": 0, "raman_active": false, "kinetic_energy": "O 79%, Co 18%"}, {"frequency_cm-1": 334, "symmetry": "Ag", "relative_intensity": null, "raman_active": true, "kinetic_energy": "Ca 50%, O 27%, Co 23%"}, {"frequency_cm-1": 337, "symmetry": "Bu (⊥ b)", "relative_intensity": 25, "raman_active": false, "kinetic_energy": "O 64%, Co 21%"}, {"frequency_cm-1": 352, "symmetry": "Au (∥ b)", "relative_intensity": 0, "raman_active": false, "kinetic_energy": "O 93%", "motion": "stretches Co–O"}, {"frequency_cm-1": 397, "symmetry": "Ag", "relative_intensity": null, "raman_active": true, "kinetic_energy": "O 96%"}, {"frequency_cm-1": 397, "symmetry": "Bg", "relative_intensity": null, "raman_active": true, "kinetic_energy": "O 93%"}, {"frequency_cm-1": 401, "symmetry": "Bu (⊥ b)", "relative_intensity": 6, "raman_active": false, "kinetic_energy": "O 79%, Co 20%"}, {"frequency_cm-1": 403, "symmetry": "Au (∥ b)", "relative_intensity": 3, "raman_active": false, "kinetic_energy": "O 80%, Co 17%"}, {"frequency_cm-1": 416, "symmetry": "Au (∥ b)", "relative_intensity": 0, "raman_active": false, "kinetic_energy": "O 96%"}, {"frequency_cm-1": 417, "symmetry": "Bu (⊥ b)", "relative_intensity": 2, "raman_active": false, "kinetic_energy": "O 93%", "motion": "stretches Co–O"}, {"frequency_cm-1": 430, "symmetry": "Bg", "relative_intensity": null, "raman_active": true, "kinetic_energy": "O 94%", "motion": "stretches Co–O"}, {"frequency_cm-1": 437, "symmetry": "Bu (⊥ b)", "relative_intensity": 55, "raman_active": false, "kinetic_energy": "O 72%, Co 27%", "motion": "stretches Co–O"}, {"frequency_cm-1": 442, "symmetry": "Ag", "relative_intensity": null, "raman_active": true, "kinetic_energy": "O 100%"}, {"frequency_cm-1": 448, "symmetry": "Au (∥ b)", "relative_intensity": 21, "raman_active": false, "kinetic_energy": "O 80%, Co 19%"}, {"frequency_cm-1": 449, "symmetry": "Bg", "relative_intensity": null, "raman_active": true, "kinetic_energy": "O 85%", "motion": "stretches Co–O"}, {"frequency_cm-1": 452, "symmetry": "Bu (⊥ b)", "relative_intensity": 24, "raman_active": false, "kinetic_energy": "O 78%, Co 21%"}, {"frequency_cm-1": 514, "symmetry": "Ag", "relative_intensity": null, "raman_active": true, "kinetic_energy": "O 100%", "motion": "stretches Co–O"}, {"frequency_cm-1": 537, "symmetry": "Au (∥ b)", "relative_intensity": 3, "raman_active": false, "kinetic_energy": "O 74%, Co 25%", "motion": "stretches Co–O"}, {"frequency_cm-1": 540, "symmetry": "Bu (⊥ b)", "relative_intensity": 34, "raman_active": false, "kinetic_energy": "O 69%, Co 30%", "motion": "stretches Co–O"}, {"frequency_cm-1": 540, "symmetry": "Au (∥ b)", "relative_intensity": 20, "raman_active": false, "kinetic_energy": "O 70%, Co 30%", "motion": "stretches Co–O"}, {"frequency_cm-1": 548, "symmetry": "Bg", "relative_intensity": null, "raman_active": true, "kinetic_energy": "O 100%", "motion": "stretches Co–O"}, {"frequency_cm-1": 550, "symmetry": "Ag", "relative_intensity": null, "raman_active": true, "kinetic_energy": "O 99%", "motion": "stretches Co–O"}, {"frequency_cm-1": 553, "symmetry": "Bu (⊥ b)", "relative_intensity": 16, "raman_active": false, "kinetic_energy": "O 66%, Co 34%", "motion": "stretches Co–O"}, {"frequency_cm-1": 578, "symmetry": "Au (∥ b)", "relative_intensity": 12, "raman_active": false, "kinetic_energy": "O 85%", "motion": "stretches Co–O"}, {"frequency_cm-1": 582, "symmetry": "Ag", "relative_intensity": null, "raman_active": true, "kinetic_energy": "O 99%", "motion": "stretches Co–O"}, {"frequency_cm-1": 586, "symmetry": "Bu (⊥ b)", "relative_intensity": 47, "raman_active": false, "kinetic_energy": "O 76%, Co 22%", "motion": "stretches Co–O"}, {"frequency_cm-1": 586, "symmetry": "Bg", "relative_intensity": null, "raman_active": true, "kinetic_energy": "O 99%", "motion": "stretches Co–O"}, {"frequency_cm-1": 596, "symmetry": "Au (∥ b)", "relative_intensity": 19, "raman_active": false, "kinetic_energy": "O 78%, Co 21%", "motion": "stretches Co–O"}, {"frequency_cm-1": 625, "symmetry": "Bg", "relative_intensity": null, "raman_active": true, "kinetic_energy": "O 99%", "motion": "stretches Co–O"}, {"frequency_cm-1": 657, "symmetry": "Ag", "relative_intensity": null, "raman_active": true, "kinetic_energy": "O 100%", "motion": "stretches Co–O"}]}, "structure": {"cell": {"a": 8.659, "b": 9.025, "c": 6.297, "beta": 93.5}, "sites": [["Ca", "4e", 0, 0.1214, 0.25], ["Ca", "8f", 0.1809, 0.4363, 0.3822], ["Co", "4c", 0.25, 0.25, 0], ["Co", "4e", 0, 0.7567, 0.25], ["O", "8f", 0.0617, 0.3507, 0.0436], ["O", "8f", 0.1235, 0.085, 0.9117], ["O", "8f", 0.219, 0.3132, 0.7107]], "relaxed_in": "r²SCAN+U (U = 2.3 eV on Co)", "starting_structure": "a calculated one from the Materials Project"}, "ground_state": {"method": "r²SCAN+U", "program": "dft", "energy_above_hull_meV_per_atom": 30, "magnetic_order": "antiferromagnetic", "kind_of_order_is_decided_in_this_method": false}, "notes_on_the_results": {"notes": ["The Born charges, as means over directions and each element's atoms, are 2.63 for Ca, 2.31 for Co and −2.09 for O. A line's dipole needn't follow from the mean Born charges, since their principal values run from 1.10 to 5.28 for Co and from −2.57 to −1.41 for O.", "The remaining notes are on the crystal's structure and ground state.", "The crystal's relaxation began in space group R-3c with 22 atoms in the primitive cell, and didn't keep that symmetry."]}, "run_times": {"this_property": ["r²SCAN+U finite-difference Γ-point phonons with their ground state (44 atoms, 36 k-points, spin-polarised): 80 min on 16 vCPUs (AMD EPYC).", "r²SCAN+U single point with Berry-phase polarisation, 34 runs (44 atoms, 80 k-points, spin-polarised): 5.5 to 15 min each on 16 vCPUs (AMD EPYC), summing to 6.7 h.", "HSE06 single point (44 atoms, 12 k-points, spin-polarised): 18 min on 16 vCPUs (AMD EPYC).", "HSE06 DFPT permittivity and Born charges with their ground state (44 atoms, 12 k-points, further k-points of its own for the field's response, spin-polarised): 13 min on 32 vCPUs (AMD EPYC).", "Together these used 141 vCPU-hours."]}}